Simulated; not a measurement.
{"formula": "Ca3ZrSi2O9", "space_group": "P2_1/c", "property": "point defect", "of": {"defect": "Zr on Si's site", "site": ["Si", "4e", 0.1674, 0.6234, 0.6833]}, "method": {"name": "r²SCAN supercell at one k-point, searched from several starting structures in PBEsol, corrected for its size, and set against HSE06's band edges", "program": "VASP 6.6.1, with our DFT code for the band edges and the permittivity, and pydefect 0.10.1 for the correction", "known_error": "This sort of defect wasn't checked systematically, but donors' levels deeper than 0.1 eV were 0.4 eV from measured ones on average, and anion vacancies' 0.6 eV, and localised holes were up to 0.8 eV too deep; formation energies were 0.5 eV off for Schottky and Frenkel pairs, nearly all in halides, and a like calculation of neutral oxygen vacancies was 0.8 eV off."}, "notes": ["The remaining notes are on the crystal's structure and ground state.", "The gap in r²SCAN is typically 20 to 30% too narrow, by our tests."], "caution": "Some of these results are doubtful; see the notes after them.", "values": {"host_band_gap_eV": 6.33, "stable_charges": null, "transition_levels": [{"charges": "+3/+2", "above_valence_band_eV": null, "below_conduction_band_eV": null}, {"charges": "+2/+1", "above_valence_band_eV": null, "below_conduction_band_eV": null}, {"charges": "+1/0", "above_valence_band_eV": null, "below_conduction_band_eV": null}, {"charges": "0/-1", "above_valence_band_eV": 5.54, "below_conduction_band_eV": 0.8}, {"charges": "-1/-3", "above_valence_band_eV": 5.67, "below_conduction_band_eV": 0.66}, {"charges": "-3/-4", "above_valence_band_eV": 6.22, "below_conduction_band_eV": 0.12}], "formation_energy_with_fermi_level_at_valence_band_top_eV": {"+3": 0.25, "+2": null, "+1": null, "0": 2.18, "-1": 7.71, "-2": 13.64, "-3": 19.06, "-4": 25.28}, "formation_energy_with_fermi_level_in_mid_gap_eV": 2.18, "growth_for_these_energies": {"favours_the_defect": "most", "chemical_potentials_from_elements_at_0_K_eV": {"Zr": -1.74, "Si": -0.22}, "in_equilibrium_with": ["solid Ca₂SiO₄ from the Materials Project", "solid Ca₂Zr₇O₁₆ (structure by analogy)"]}, "opposite_growth": {"chemical_potentials_from_elements_at_0_K_eV": {"Zr": -1.91, "Si": -0.05}, "in_equilibrium_with": ["solid CaSiO₃ from the Materials Project"], "adds_to_formation_energy_eV": 0.35}, "unpaired_electrons": {"+3": 1, "+2": 0, "+1": 1, "0": 0, "-1": 1, "-3": 1, "-4": 0}}, "structure": {"cell": {"a": 7.374, "b": 10.181, "c": 10.425, "beta": 91.09}, "sites": [["Ca", "4e", 0.1183, 0.1721, 0.0883], ["Ca", "4e", 0.3646, 0.0788, 0.3871], ["Ca", "4e", 0.3732, 0.6955, 0.4003], ["Zr", "4e", 0.1228, 0.5643, 0.1149], ["Si", "4e", 0.1674, 0.6234, 0.6833], ["Si", "4e", 0.4017, 0.1352, 0.809], ["O", "4e", 0.0856, 0.0047, 0.2532], ["O", "4e", 0.095, 0.111, 0.511], ["O", "4e", 0.1063, 0.7363, 0.2436], ["O", "4e", 0.1418, 0.6191, 0.5308], ["O", "4e", 0.3061, 0.5002, 0.2631], ["O", "4e", 0.3425, 0.6083, 0.0154], ["O", "4e", 0.3557, 0.235, 0.2246], ["O", "4e", 0.3792, 0.1679, 0.9585], ["O", "4e", 0.3834, 0.6063, 0.7265]], "relaxed_in": "r²SCAN", "starting_structure": "a measured one from the Crystallography Open Database"}, "ground_state": {"method": "r²SCAN", "program": "our DFT code", "energy_above_hull_meV_per_atom": 0, "magnetic_order": "none"}, "notes_on_the_results": {"notes": ["Charges from +4 to −4 were calculated, in a supercell of 120 atoms whose images lie 12.6 Å apart. There, at one mean-value k-point, away from Γ, VASP relaxed 37 defect structures with PBEsol, and then, with r²SCAN, the best at each charge that the defect held. A relaxation stops, often at its first step in the second functional, once it is predicted to gain under 4 meV more in the first or 8 meV in the second, and that gain is counted. One that runs out of steps may have up to 50 meV left. The size correction (after Kumagai and Oba) uses a static permittivity of 10.1 to 12.6 by axis. Of two sites it is on the one that is lowest at a charge of 0, by 0.14 eV in PBEsol. Its other charges were started only there, and on another site its levels may differ.", "Aligned by the mean electrostatic potential, HSE06's valence-band top lies 0.77 eV below r²SCAN's, and its conduction-band bottom 0.36 eV above r²SCAN's, whose gap is 5.21 eV with the supercell's settings. Unless it is said below, a deep level stays put while those edges move, so its depth changes by that edge's shift.", "The charges' crossing (+3/0) lies 0.64 eV above the valence-band top. The level (−1/−3) takes more than one electron at once (negative U), and there the charge −2 lies 0.25 eV higher.", "At a charge of 0, it has 4 O at 1.90 to 2.10 Å, where Si had 4 O at 1.60 to 1.66 Å, and lies 0.6 Å off the site, and 2 O atoms have moved 0.7 to 0.8 Å off their sites. At a charge of −1, with one unpaired electron and 53% of the atoms' spin on one Zr, it has 4 O at 1.95 to 2.12 Å, where Si had 4 O at 1.60 to 1.66 Å, and lies 0.6 Å off the site, and 5 O atoms have moved 0.6 to 0.8 Å off their sites. At a charge of −3, with one unpaired electron and 67% of the atoms' spin on two Zr, it has 4 O at 1.94 to 2.10 Å, where Si had 4 O at 1.60 to 1.66 Å, and lies 0.3 Å off the site, and one Si atom has moved 1.0 Å towards the defect's site. At a charge of +3, with one unpaired electron and 81% of the atoms' spin on two O, it has 5 O at 1.87 to 2.23 Å, where Si had 4 O at 1.60 to 1.66 Å (of which 1 O is now 2.29 Å away), and lies 1.3 Å off the site, and 2 O atoms have moved 1.0 to 1.2 Å off their sites, and two O have formed a bond of 1.36 Å. At a charge of −4, it has 4 O at 1.97 to 2.13 Å, where Si had 4 O at 1.60 to 1.66 Å, and lies 0.3 Å off the site, and one Si atom has moved 1.0 Å towards the defect's site. At a charge of +1 the defect has the localised hole. 69% of its orbital is on one O, with 12% on another O nearby. The first O's bond to Si, of 1.64 Å, lengthens by 0.04 Å, its bond to Zr, of 2.10 Å, lengthens by 0.23 Å, and its 2 bonds to Ca, of 2.53 to 2.61 Å, lengthen by between 0.14 and 0.21 Å.", "At a charge of +2 it or the atoms near it can rearrange, but the best such structure that was found misses being stable by 0.24 eV where it comes nearest: it has 6 O at 1.89 to 2.19 Å, where Si had 4 O at 1.60 to 1.66 Å, and lies 1.3 Å off the site, and one O atom has moved 1.5 Å off its site, and two O have formed a bond of 1.48 Å.", "The following capture's numbers are only for information, and aren't settled, since the energy of one of its two charges isn't. At a charge of +1 the defect can capture an electron from the conduction-band bottom, which frees 5.31 eV. The atoms then move, by 3.3 amu^½ Å in mass-weighted distance, and give 1.45 eV to phonons, so the emission peaks at 3.86 eV. Of that relaxation, 0.39 eV is the correction for the cell's size, mostly for the ions' polarisation beyond it. The motion and its forces are only those within the cell. By the forces that set off that motion, the phonons' mean energy is 64 meV, and so the Huang–Rhys factor is 23. That makes the band 0.72 eV wide at half its height in the cold, and 0.78 eV at 300 K. The two states' parabolas cross 2.6 eV up, which is the classical barrier to capture without light. Any error in HSE06's gap passes into these energies.", "Where Zr has a partly filled d or f shell, its levels are less sure, since r²SCAN misplaces such a shell. That near the conduction-band bottom, and at so high a charge, (−3/−4) may not lie in the gap at all, given the error of the correction for the cell's size.", "The closed shell at a charge of +2 came out unstable beside a stable open one, from whose structure it wasn't started. So a lower form or spin of it may have been missed, and its energy and levels aren't settled. A hole traps itself beside it by 1.02 eV, and in the perfect crystal by 0.93 eV, so the defect hardly binds it, and the energy and levels at a charge of +1 aren't counted.", "These numbers aren't settled, and are only for information. The charges that came out stable are +3, +1, 0, −1, −3 and −4. With the Fermi level at the valence-band top, the formation energy came out at 0.95 eV at a charge of +2 and 1.16 eV at +1. A localised carrier's energy is from an orbital of the distorted cell without it, and moves with its band edge from r²SCAN to HSE06. Counted from the valence-band top, the runs put the level (+3/+1) at 0.45 eV and the level (+1/0) at 1.02 eV.", "O₂ is taken as no richer than at 1000 K and 1 bar, and all else is at 0 K. With the Fermi level less than 0.01 eV below the conduction-band bottom its energy is below zero, so it would form until it had pushed the Fermi level back.", "The size correction reaches 1.7 eV, so the energy at a charge of +3 and −4 is less sure. The level (−3/−4) lies inside r²SCAN's own conduction band, and would leave the gap if it moved with that edge to HSE06's. By this method, the last electron at a charge of −1, −3 and −4 is bound hardly more deeply, if at all, than one that traps itself in the perfect crystal, which gains 1.03 eV with its self-interaction avoided. So it may belong or pass to the host, and those charges may not be stable. An electron that might trap itself beside it wasn't sought. Only the nearest neighbours are listed, so longer bonds may be left out. HSE06 often makes so wide a gap too narrow, by a few tenths of an eV or, in the widest, by over 2 eV, so levels may lie further from one edge or both than is given, and one just inside the true gap may be missed. The edges' error also passes into the formation energies of charged states, and of those with a shallow or localised carrier."]}, "run_times": {"this_property": ["Our DFT code, r²SCAN single point (60 atoms, 12 k-points): 11 s on 16 vCPUs (AMD EPYC).", "Our DFT code, HSE06 single point with band energies (60 atoms, 12 k-points, bands at 4 k-points): 5.7 min on 32 vCPUs (AMD EPYC).", "Our DFT code, r²SCAN single point with band energies (60 atoms, 36 k-points, bands at 4 k-points): 20 s on 16 vCPUs (AMD EPYC).", "Our DFT code, r²SCAN DFPT Γ-point phonons, permittivity and Born charges with their ground state (60 atoms, 12 k-points, further k-points of its own for the field's response): 5.7 min on 16 vCPUs (AMD EPYC).", "pydefect, finite-size charge corrections, 48 runs: 2 to 4 s each on 4 vCPUs, summing to 2.1 min.", "Its runs, timed or not, include those on the perfect crystal, and any on an element, but not those behind its hull of competing phases."]}}